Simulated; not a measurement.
{"formula": "Ba2Tb2Co4O11", "space_group": "P2", "property": "plasma frequency and Fermi velocity", "method": {"name": "r²SCAN+U (U = 2.3 eV on Co)", "program": "Our DFT code and BoltzTraP2 26.3.1", "known_error": "In our tests on 28 metals, its plasma frequencies missed the measured ones by 13% in the median and were mostly too high, most of all in the magnets Fe and FeSn, at 1.7 and 2.6 times the measured."}, "notes": ["BoltzTraP2 interpolated the bands from 333 irreducible k-points. The sums over the Fermi surface are at 300 K, without spin–orbit coupling. The plasma frequency is Drude's, unscreened. All electrons are taken to have one mean free path λ, which isn't calculated. Correlations that make electrons heavier are left out.", "These figures depend on the U, and this method can leave a real Mott insulator metallic.", "These are the figures of the magnetic order that is given, and can change much with that order.", "The remaining notes are on the crystal's structure and ground state.", "Tb is calculated as trivalent, with its 4f electrons held in the core, so their moment and levels are left out. Its PAW file is pslibrary's, regenerated with an added f projector that was set by agreement with VASP.", "r²SCAN+U can choose the wrong magnetic order, or give one to a crystal that really has none.", "With a U, an order of the d orbitals can distort a crystal far more than it really does."], "caution": "Some of these results are doubtful; see the notes after them.", "structure": {"cell": {"a": 7.566, "b": 3.828, "c": 15.737, "beta": 90.6}, "sites": [["Ba", "2e", 0.0029, 0, 0.373], ["Ba", "2e", 0.0049, 0.9975, 0.1256], ["Tb", "2e", 0.4929, 0.9995, 0.387], ["Tb", "2e", 0.4976, 0.9978, 0.8859], ["Co", "2e", 0.2522, 0.4996, 0.5011], ["Co", "2e", 0.253, 0.4967, 0.0002], ["Co", "2e", 0.2557, 0.4984, 0.7497], ["Co", "2e", 0.2699, 0.4938, 0.25], ["O", "1a", 0, 0.4995, 0], ["O", "1b", 0, 0.5022, 0.5], ["O", "1c", 0.5, 0.4938, 0], ["O", "1d", 0.5, 0.4992, 0.5], ["O", "2e", 0.0038, 0.5025, 0.7506], ["O", "2e", 0.2756, 0.9968, 0.9988], ["O", "2e", 0.2757, 0.9992, 0.5016], ["O", "2e", 0.292, 0.4945, 0.3689], ["O", "2e", 0.2973, 0.497, 0.8664], ["O", "2e", 0.3038, 0.9985, 0.7532], ["O", "2e", 0.3047, 0.4975, 0.1334], ["O", "2e", 0.3133, 0.4989, 0.6371], ["O", "2e", 0.3223, 0.9995, 0.2515]], "relaxed_in": "r²SCAN+U (U = 2.3 eV on Co)", "starting_structure": "a measured one from the Crystallography Open Database"}, "values": {"plasma_frequency_eV": 1.89, "rms_fermi_velocity_1e5_m_per_s": 4.47, "resistivity_times_mean_free_path_1e-16_ohm_m2": 67.1, "lowest_plasma_frequency_eV": 0.24, "highest_plasma_frequency_eV": 2.91, "resistivity_times_mean_free_path_along_best_axis_1e-16_ohm_m2": 29.1, "resistivity_times_mean_free_path_along_worst_axis_1e-16_ohm_m2": null, "spin_polarisation_of_current_percent": 5}, "ground_state": {"method": "r²SCAN+U", "program": "our DFT code", "energy_above_hull_meV_per_atom": 63, "magnetic_order_without_4f_moments": "ferrimagnetic"}, "notes_on_the_results": {"notes": ["The plasma frequency is 2.91 eV along b, 1.47 along a and 0.24 along c, with a root mean square of 1.89.", "The resistivity times λ is 29.1 × 10⁻¹⁶ Ω m² along b, 101 along a and 1900 along c, with a harmonic mean of 67.1. A product of over 999 isn't given as a value, since it is only rough, and the k-mesh's noise can make it far too low.", "The mean plasma frequency is 1.36 eV for the majority spin and 1.30 eV for the minority spin, which add in squares. In these sums the two spins have 0.04 and 0.04 states per eV and atom, with root-mean-square velocities of 4.76 and 4.20 × 10⁵ m/s. With one relaxation time, the current's spin polarisation is 5%, in favour of the majority spin.", "The remaining notes are on the crystal's structure and ground state.", "The crystal's structure is within 0.1 Å of space group P2/m.", "The crystal's relaxation began in space group Pmmm with 19 atoms in the primitive cell, and didn't keep that symmetry.", "The crystal comes out as a metal with its U, which suits insulators: a U favours moments, and an order of charges or orbitals that would open a gap can be missed."]}, "run_times": {"this_property": ["Our DFT code, r²SCAN+U single point with band energies, 8 runs (38 atoms, 200 k-points, spin-polarised): from 3.9 min (bands at 55 k-points) to 6.7 min (bands at 160 k-points) on 16 vCPUs (AMD EPYC), summing to 46 min.", "BoltzTraP2, band interpolation and Boltzmann transport, 3 runs (38 atoms, 15 bands): from 4 s (55 irreducible k-points) to 4 s (333 irreducible k-points) on 4 vCPUs (AMD EPYC), summing to 12 s.", "Together these used 12 vCPU-hours."]}}